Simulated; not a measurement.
{"formula": "Bi3SbTe6", "space_group": "P2_1/m", "property": "Seebeck coefficient against doping and temperature", "of": {"carriers": "electrons"}, "method": {"name": "Boltzmann equation at a constant relaxation time, on HSE06's bands with spin–orbit coupling, as our own script fitted them to its levels and r²SCAN's", "program": "The DFT code and BoltzTraP2 26.3.1", "known_error": "In our tests on 16 doped crystals with gaps under 1 eV in r²SCAN, it missed 66 measured coefficients by 20 μV/K in the median, and nine in ten by under 70. Our checks add no k-points between the lines that a note describes, so a value can occasionally be off by several times what they show, above all where many bands cross near an edge, as in a supercell."}, "notes": ["The undoped values hang on the gap, and the coefficient above all on the assumption that electrons and holes have the same relaxation time. At 300 K they hold only for a perfect crystal, since a real one's defects can outnumber so few carriers.", "Each mass is that of one parabolic band with as many electrons and the same conductivity or Seebeck coefficient. Those are of the electrons alone, and count the undoped crystal's own among them.", "The values without an axis are for grains of all orientations side by side. In so low a symmetry the axes are the conductivity's principal ones, which are found anew at each doping and temperature.", "While one sign of carrier conducts, the coefficient depends on how the relaxation time changes with energy, and not on its length. The second set of values has scattering in proportion to the density of states, which in doped crystals missed measurements by more, nearly always falling short, and sometimes had the wrong sign.", "The highest power factor is sought among the dopings of 10¹⁷ to 10²¹ per cm³ that give the coefficient the carriers' own sign, and leave the Fermi level within 0.5 eV of the gap.", "Doping only moves the Fermi level in the static crystal's bands, which is crude at 10²¹ per cm³. Phonon drag and polarons are left out, and whether the crystal can be so doped or so heated isn't calculated.", "The remaining notes are on the crystal's structure and ground state.", "The ground state's band edges weren't searched for again with spin–orbit coupling, so its gap with that may be too wide. The ground state's two gaps alone don't show whether spin–orbit coupling has inverted the bands.", "Without spin–orbit coupling, the gap in r²SCAN+rVV10 of a compound of Pb, Bi or Po can be far wider than the real one, as it is in PbTe and Bi₂Te₃.", "With spin–orbit coupling a gap in r²SCAN+rVV10 is usually too narrow, unless the bands are inverted, so it needn't be nearer the real one than the gap without."], "caution": "Some of these results are doubtful; see the notes after them.", "structure": {"cell": {"a": 13.019, "b": 4.34, "c": 13.323, "beta": 109.01}, "sites": [["Bi", "2e", 0.0502, 0.25, 0.3321], ["Bi", "2e", 0.424, 0.25, 0.8574], ["Bi", "2e", 0.6513, 0.25, 0.5651], ["Sb", "2e", 0.816, 0.25, 0.0295], ["Te", "2e", 0.0264, 0.25, 0.8834], ["Te", "2e", 0.2411, 0.25, 0.2613], ["Te", "2e", 0.388, 0.25, 0.0692], ["Te", "2e", 0.4337, 0.25, 0.6124], ["Te", "2e", 0.7548, 0.25, 0.2152], ["Te", "2e", 0.8688, 0.25, 0.5078]], "relaxed_in": "r²SCAN+rVV10", "starting_structure": "a calculated one from the Alexandria database"}, "values": {"net_doping_per_cm3": [1e+18, 1e+19, 1e+20, 1e+21], "seebeck_coefficient_microvolt_per_K": {"300 K": [-502, -306, -123, -24], "600 K": [null, -361, -176, -42], "900 K": [null, null, -209, null]}, "seebeck_coefficient_with_scattering_by_density_of_states_microvolt_per_K": {"300 K": [-420, -230, -96, -4], "600 K": [null, -334, -160, null], "900 K": [null, null, -189, null]}, "seebeck_coefficient_by_axis_microvolt_per_K": {"best conducting": {"300 K": [null, null, null, -18], "600 K": [null, null, null, -35], "900 K": [null, null, null, -55]}, "second": {"300 K": [null, null, null, null], "600 K": [null, null, null, null], "900 K": [null, null, null, null]}, "third": {"300 K": [null, null, null, null], "600 K": [null, null, null, null], "900 K": [null, null, null, null]}}, "conductivity_over_relaxation_time_1e18_per_ohm_m_s": {"300 K": [null, null, null, null], "600 K": [null, null, null, null], "900 K": [null, null, null, null]}, "conductivity_over_relaxation_time_by_axis_1e18_per_ohm_m_s": {"best conducting": {"300 K": [null, null, null, 41], "600 K": [null, null, null, 39], "900 K": [null, null, null, 38]}, "second": {"300 K": [null, null, null, null], "600 K": [null, null, null, null], "900 K": [null, null, null, null]}, "third": {"300 K": [null, null, null, null], "600 K": [null, null, null, null], "900 K": [null, null, null, null]}}, "undoped_seebeck_coefficient_microvolt_per_K": {"300 K": null, "600 K": null, "900 K": null}, "undoped_seebeck_coefficient_with_scattering_by_density_of_states_microvolt_per_K": {"300 K": null, "600 K": null, "900 K": null}, "undoped_seebeck_coefficient_by_axis_microvolt_per_K": {"best conducting": {"300 K": null, "600 K": null, "900 K": null}, "second": {"300 K": null, "600 K": null, "900 K": null}, "third": {"300 K": null, "600 K": null, "900 K": null}}, "undoped_conductivity_over_relaxation_time_1e18_per_ohm_m_s": {"300 K": null, "600 K": null, "900 K": null}, "undoped_conductivity_over_relaxation_time_by_axis_1e18_per_ohm_m_s": {"best conducting": {"300 K": null, "600 K": null, "900 K": null}, "second": {"300 K": null, "600 K": null, "900 K": null}, "third": {"300 K": null, "600 K": null, "900 K": null}}, "undoped_carriers_of_each_sign_per_cm3": {"300 K": 3100000000000000.0, "600 K": 1.2e+18, "900 K": 1.1e+19}, "fermi_level_above_the_conduction_band_bottom_eV": {"300 K": [-0.09, -0.02, 0.05, 0.33], "600 K": [-0.21, -0.11, 0.02, 0.31], "900 K": [-0.21, -0.18, -0.03, 0.3]}, "conductivity_mass_in_electron_masses": {"300 K": [null, null, null, null], "600 K": [null, null, null, null], "900 K": [null, null, null, null]}, "seebeck_mass_in_electron_masses": {"300 K": [1.1, 1.1, 1.0, 0.8], "600 K": [null, 0.9, 0.84, 0.7], "900 K": [null, null, 0.78, null]}, "highest_power_factor_over_relaxation_time_1e10_W_per_m_K2_s": {"300 K": null, "600 K": null, "900 K": null}, "doping_at_that_power_factor_per_cm3": {"300 K": null, "600 K": null, "900 K": null}, "seebeck_coefficient_at_that_power_factor_microvolt_per_K": {"300 K": null, "600 K": null, "900 K": null}, "gap_of_these_bands_eV": 0.48}, "ground_state": {"method": "r²SCAN+rVV10", "program": "dft", "energy_above_hull_meV_per_atom": 43, "magnetic_order": "none"}, "notes_on_the_results": {"notes": ["The bands are r²SCAN's, corrected by a fit to HSE06's own levels at 35 k-points. Near the edges the fit misses a point that is left out of it by about 4 meV, on average.", "The bands have a gap of 0.48 eV, against a gap of 0.38 eV in r²SCAN with spin–orbit coupling. HSE06 was made self-consistent on a thin k-mesh, which can widen a narrow gap by about 0.05 eV.", "The sums count the calculated bands' states within 1.2 eV of the band edges, with BoltzTraP2's limit on the Fermi function's argument (fd._FD_XMAX) set to 60. For the second set, our script finds the mean squared velocity at each energy in bins of 0.005 meV, on up to eight randomly shifted k-meshes.", "BoltzTraP2 interpolated the bands from 2,500 k-points that symmetry leaves distinct, and misses further points near the edges by about 1 meV. The crystal's lattice planes lie up to 12.6 Å apart, so each k-point near a band edge was put on a line of 16 across the zone, at right angles to those planes. As a check, the sums were repeated with lines of half as many, and with a Fourier series that is smoother from one line to the next, each time with other random shifts. That changes the given tables of Seebeck coefficients and conductivities by 5% or less, with a coefficient's size taken as at least 86 μV/K and at most 500. Any that it changes by over 5%, or doesn't give, is null, as is an axis's coefficient wherever its conductivity is. So is any mass or power factor that rests on one, or itself changes by over 10%, or whose best doping isn't settled.", "The undoped crystal's own electrons and holes change the coefficient by 10 μV/K or more up to 10¹⁹ per cm³ at 600 K and up to 10¹⁹ at 900 K, and the second set's often at heavier doping and lower temperature too. Those values hang on the gap, and on giving electrons and holes the same relaxation time."]}, "run_times": {"this_property": ["r²SCAN single point, 2 runs (20 atoms): 22 s (18 k-points) and 38 s (56 k-points) on 4 vCPUs (Intel Xeon).", "r²SCAN single point with band energies, 3 runs (20 atoms, 36 k-points): from 36 s (bands at 37 k-points) to 51 s (bands at 72 k-points) on 4 vCPUs, summing to 2.2 min.", "r²SCAN single point with band energies (20 atoms, 36 k-points, bands at 42 k-points): 3 s on one H100 GPU.", "r²SCAN+SOC single point with band energies, 55 runs (20 atoms, 36 k-points): from 42 s (bands at 5 k-points) to 15 min (bands at 50 k-points) on 16 vCPUs, summing to 3.5 h.", "Gaussian-process model of a hybrid's correction to the bands, 3 runs: 5 to 6 s each on 4 vCPUs (AMD EPYC), summing to 16 s.", "HSE06+SOC single point with band energies, 5 runs (20 atoms, 8 k-points, bands at 6 k-points, light settings): 15 to 22 min each on 8 vCPUs, summing to 90 min.", "BoltzTraP2, band interpolation and Boltzmann transport, 3 runs (20 atoms, 19 bands): from 45 s (1,260 irreducible k-points) to 75 s (2,500 irreducible k-points) on 4 vCPUs (Intel Xeon), summing to 3.1 min.", "Together these used 68 vCPU-hours and 3 s of an H100."]}}